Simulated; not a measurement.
{"formula": "Cs2LiAsO4", "space_group": "Cmc2_1", "property": "dielectric response", "method": {"name": "r²SCAN perturbation theory, at 0 K", "program": "dft", "known_error": "In our tests against measurements, in r²SCAN, electronic permittivities of main-group and closed-shell compounds were typically 4% too high (65 crystals), and static ones under 20 were 4% off (85, mostly measured at room temperature)."}, "notes": ["The indices and the reflectance, at normal incidence, hold well below the gap and above the vibrations, and the polarisability is by Clausius and Mossotti's relation. A single permittivity is a mean over directions, and the single index and the reflectance follow from the mean electronic permittivity. The principal indices are listed lowest first, and the birefringence is their spread.", "Tensors have x along a and y in the plane of a and b, and a Born tensor is that of the atom at its site's listed position, with a row for each direction of the field. An element's sites are numbered in the structure's order.", "The listed frequencies are harmonic, at Γ and transverse, with each degenerate set given once. Stability away from Γ wasn't calculated.", "The static permittivity is for a cell that keeps its shape, so it leaves out any part from a piezoelectric strain.", "The remaining notes are on the crystal's structure and ground state.", "The gap in r²SCAN is typically 20 to 30% too narrow, by our tests."], "values": {"static_permittivity": 7.75, "electronic_permittivity": 2.75, "ionic_permittivity": 5.0, "refractive_index": 1.66, "principal_refractive_indices": [1.656, 1.657, 1.664], "birefringence": 0.008, "reflectance_below_the_gap": 0.061, "electronic_polarisability_Å3_per_formula_unit": 13.2, "static_permittivity_tensor": [[7.06, 0, 0], [0, 8.43, 0], [0, 0, 7.77]], "electronic_permittivity_tensor": [[2.77, 0, 0], [0, 2.74, 0], [0, 0, 2.75]], "born_charges_e": [{"site": "Cs1", "mean": 1.36, "tensor": [[1.44, 0, 0], [0, 1.31, -0.07], [0, -0.03, 1.32]]}, {"site": "Cs2", "mean": 1.34, "tensor": [[1.36, 0, 0], [0, 1.23, -0.03], [0, -0.01, 1.44]]}, {"site": "Li", "mean": 1.06, "tensor": [[1.17, 0, 0], [0, 0.86, 0.08], [0, 0.17, 1.17]]}, {"site": "As", "mean": 3.01, "tensor": [[3.02, 0, 0], [0, 3.0, -0.05], [0, -0.01, 3.01]]}, {"site": "O1", "mean": -1.71, "tensor": [[-1.45, 0, 0], [0, -2.21, -0.17], [0, -0.11, -1.45]]}, {"site": "O2", "mean": -1.69, "tensor": [[-1.43, 0, 0], [0, -1.56, 0.38], [0, 0.24, -2.09]]}, {"site": "O3", "mean": -1.69, "tensor": [[-2.05, -0.15, -0.39], [-0.16, -1.31, -0.08], [-0.42, -0.08, -1.7]]}], "infrared_active_frequencies_cm-1": [45, 56, 59, 71, 74, 77, 77, 81, 91, 94, 100, 119, 137, 142, 160, 184, 304, 316, 322, 343, 348, 376, 379, 391, 401, 425, 442, 472, 489, 771, 776, 789, 799, 804, 817, 844], "permittivity_that_each_adds": [0.07, 0.0, 0.0, 0.01, 0.35, 0.14, 0.04, 1.1, 1.03, 0.9, 0.09, 0.02, 0.03, 0.0, 0.0, 0.02, 0.0, 0.0, 0.07, 0.0, 0.0, 0.28, 0.02, 0.26, 0.15, 0.0, 0.07, 0.04, 0.03, 0.01, 0.09, 0.05, 0.0, 0.1, 0.03, 0.01], "other_optical_frequencies_cm-1": [47, 69, 88, 136, 158, 294, 346, 472, 807], "highest_polar_longitudinal_frequency_cm-1": 852}, "structure": {"cell": {"a": 5.979, "b": 12.261, "c": 8.201}, "sites": [["Cs", "4a", 0, 0.0664, 0], ["Cs", "4a", 0, 0.3953, 0.1466], ["Li", "4a", 0, 0.2067, 0.4165], ["As", "4a", 0, 0.3017, 0.7023], ["O", "4a", 0, 0.1658, 0.6586], ["O", "4a", 0, 0.3619, 0.5152], ["O", "8b", 0.2321, 0.3383, 0.8073]], "relaxed_in": "r²SCAN", "starting_structure": "a measured one from the Crystallography Open Database"}, "ground_state": {"method": "r²SCAN", "program": "dft", "energy_above_hull_meV_per_atom": 0, "magnetic_order": "none"}, "notes_on_the_results": {"notes": ["Of the 5.00 that the ions add to the mean permittivity, 1.10 comes from the vibration at 81 cm⁻¹ (kinetic energy 52% Cs, 24% O and 23% As), 1.03 from that at 91 cm⁻¹ (38% Cs, 33% As and 28% O) and 0.90 from that at 94 cm⁻¹ (36% O, 32% Cs and 29% As). The lowest vibration that adds 0.1 or more is at 74 cm⁻¹ (87% Cs), and adds 0.35. The polar vibrations' mean frequency, weighted by what each adds and taken over inverse squares, is 99 cm⁻¹. That leaves out those under 74 cm⁻¹, which together add only 0.08.", "The lowest optical vibration's kinetic energy is 90% Cs, and the highest one's 84% O and 14% As."]}, "run_times": {"this_property": ["r²SCAN DFPT Γ-point phonons, permittivity and Born charges with their ground state (16 atoms, 45 k-points, further k-points of its own for the field's response): 41 s on 16 vCPUs (AMD EPYC)."]}}